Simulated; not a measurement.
{"formula": "La2Pd4CuSb3", "space_group": "P-4m2", "property": "electric field gradients and quadrupole couplings", "method": {"name": "r²SCAN", "program": "our DFT code", "known_error": "In our tests on 74 crystals, 83 quadrupole couplings of various elements lay typically 10% from the measured ones, and within 25% four times in five, though small ones can be far off."}, "notes": ["The gradients are for atoms at rest. Vzz is the tensor's principal value of largest size. A coupling is the size of eQVzz/h, for the isotope's tabulated quadrupole moment Q (Stone, IAEA, INDC(NDS)-0833, 2021). A site's number counts its element's sites in the structure's order.", "Spin–orbit coupling is left out, which can move the gradients at and beside Sb. In our tests it moved some heavy elements' by next to nothing, and Bi's in Bi₂Se₃ by over half."], "caution": "Some of these results are doubtful; see the notes after them.", "values": {"sites": {"La": {"Vzz_1e21_V_per_m2": -0.42, "asymmetry": 0.12, "isotope": "139La", "quadrupole_coupling_size_MHz": 2.11, "highest_NQR_line_MHz": 0.45}, "Pd1": {"Vzz_1e21_V_per_m2": 0.89, "asymmetry": 0.0, "isotope": "105Pd", "quadrupole_coupling_size_MHz": 14.2, "highest_NQR_line_MHz": 4.25}, "Pd2": {"Vzz_1e21_V_per_m2": 0.05, "asymmetry": 0.0, "isotope": "105Pd", "quadrupole_coupling_size_MHz": 0.876, "highest_NQR_line_MHz": 0.263}, "Pd3": {"Vzz_1e21_V_per_m2": 5.16, "asymmetry": 0.14, "isotope": "105Pd", "quadrupole_coupling_size_MHz": 82.4, "highest_NQR_line_MHz": 24.6}, "Cu": {"Vzz_1e21_V_per_m2": 3.33, "asymmetry": 0.0, "Vzz_axis": "along c", "isotope": "63Cu", "quadrupole_coupling_size_MHz": 17.7, "highest_NQR_line_MHz": 8.86}, "Sb1": {"Vzz_1e21_V_per_m2": -5.07, "asymmetry": 0.0, "isotope": "121Sb", "quadrupole_coupling_size_MHz": 66.6, "highest_NQR_line_MHz": 20.0}, "Sb2": {"Vzz_1e21_V_per_m2": -4.74, "asymmetry": 0.73, "isotope": "121Sb", "quadrupole_coupling_size_MHz": 62.2, "highest_NQR_line_MHz": 17.2}}}, "structure": {"cell": {"a": 4.552, "c": 10.465}, "sites": [["La", "2g", 0, 0.5, 0.249], ["Pd", "1a", 0, 0, 0], ["Pd", "1b", 0.5, 0.5, 0], ["Pd", "2g", 0, 0.5, 0.6167], ["Cu", "1c", 0.5, 0.5, 0.5], ["Sb", "1d", 0, 0, 0.5], ["Sb", "2g", 0, 0.5, 0.8645]], "relaxed_in": "r²SCAN", "starting_structure": "a calculated one from the Alexandria database"}, "ground_state": {"method": "r²SCAN", "program": "our DFT code", "energy_above_hull_meV_per_atom": 16, "magnetic_order": "none"}, "notes_on_the_results": {"notes": ["By Löwdin's projections, Cu's d orbitals hold 9.80 electrons, and dxy + dx²−y² − (dxz + dyz)/2 − dz² is 0.00, with z along the axis of Vzz. These counts move charge from anions to cations, so they compare only between sites with like neighbours, and to about 0.03 electron. A positive imbalance makes Vzz more positive, but uneven p orbitals, which aren't counted, often outweigh it.", "The gradient at Pd1, Pd2 and Pd3 is what is left of large parts that cancel. In our repeats of gradients over 0.3 × 10²¹ V/m² that passed our other checks, our DFT code's and VASP's sizes differed by over a quarter at 3 of 36 sites of Pd and 12 of 55 of Pt.", "At La, Pd1, Pd2, Pd3, Sb1 and Sb2, a coarser mesh of k-points may change the gradient by up to a quarter, or by 0.04 × 10²¹ V/m² where it is small."]}, "run_times": {"this_property": ["Our DFT code, r²SCAN single point with electric field gradients (10 atoms, 1,800 k-points): 35 s on 16 vCPUs (AMD EPYC).", "Our DFT code, r²SCAN single point with electric field gradients (10 atoms, 864 k-points): 70 s on 4 vCPUs (AMD EPYC).", "Our DFT code, r²SCAN single point (10 atoms, 384 k-points): 51 s on 4 vCPUs (AMD EPYC).", "Together these used 17 vCPU-minutes."]}}